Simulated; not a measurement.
{"formula": "Ba4AuBi2As2", "space_group": "C2/m", "property": "orbital make-up of the electronic states", "method": {"name": "r²SCAN+rVV10, with Löwdin's projections of the states", "program": "our DFT code", "known_error": "In our tests on 61 crystals, our DFT code and VASP agreed within 0.05 eV on a centre and 1 point on a share nine times in ten, but another choice of orbitals often changes a share by 10 to 60% of itself, and typically moves a centre by 0.1 eV, or by 0.3 for an early metal's d and 0.7 for a metal's p."}, "notes": ["Our DFT code projects the states on free atoms' orbitals, made orthogonal by Löwdin's method, and our own script averages over energy, so counts and shares are approximate.", "A shell's centre is the mean energy of the middle 80% of its filled states, over all its element's atoms, and its marks are the means around their 10% and 90% points. Its count includes its share of the bonds, so a formally empty shell has one too.", "Energies are from the Fermi level, and states are counted down to −12 eV, or −17 for Ba 5p, Bi 6s, Bi 6p, As 4s and As 4p. A shell may have gaps between its marks, so its centre is a mean and needn't be a level. Weight in a distant band can pull a mark far out, and the centre too.", "Densities of states are of both spins, and are converged to about 5%, except beside narrow peaks and in dips. Those at the Fermi level are averaged over about 0.1 eV, so beside a steep edge they take in its tail.", "The rest of the states lies in shells that aren't named, such as most elements' outer s, or in no orbital, as between the atoms. Most metals' empty p shells aren't projected on, so their neighbours' counts and shares take in part of that weight.", "The empty d shell of Ba is projected on for the shares, and not for the counts.", "The d shell of Ba is wide enough to take in part of the neighbours' states, so its weight at the Fermi level can be too high.", "These states are calculated without spin–orbit coupling, which would split Au 5d, Ba 5p and Bi 6p."], "structure": {"cell": {"a": 13.019, "b": 9.099, "c": 5.36, "beta": 94.6}, "sites": [["Ba", "8j", 0.1414, 0.2359, 0.732], ["Au", "2a", 0, 0, 0], ["Bi", "4i", 0.4336, 0, 0.7562], ["As", "4i", 0.172, 0, 0.2421]], "relaxed_in": "r²SCAN+rVV10", "starting_structure": "a calculated one from the Alexandria database"}, "values": {"filled_shells": {"Ba 5p": {"electrons_per_atom": 6.0, "centre_eV": -14.27, "lower_mark_eV": -14.6, "upper_mark_eV": -13.9}, "Au 5d": {"electrons_per_atom": 9.7, "centre_eV": -5.15, "lower_mark_eV": -5.5, "upper_mark_eV": -4.6}, "Bi 6s": {"electrons_per_atom": 1.9, "centre_eV": -10.68, "lower_mark_eV": -12.0, "upper_mark_eV": -8.4}, "Bi 6p": {"electrons_per_atom": 4.1, "centre_eV": -2.2, "lower_mark_eV": -4.5, "upper_mark_eV": -0.7}, "As 4s": {"electrons_per_atom": 1.8, "centre_eV": -10.38, "lower_mark_eV": -11.1, "upper_mark_eV": -8.0}, "As 4p": {"electrons_per_atom": 4.7, "centre_eV": -2.03, "lower_mark_eV": -4.6, "upper_mark_eV": -1.1}}, "states_at_the_fermi_level_per_eV_per_atom": 0.09, "mean_states_per_eV_per_atom_in_ranges_from_the_fermi_level": {"−1.5 to 0 eV": 0.44, "−0.3 to 0 eV": 0.11, "0 to 0.3 eV": 0.1, "0 to 1.5 eV": 0.54}, "shares_at_the_fermi_level_percent": {"Bi 6p": 55, "Ba 5d": 23, "As 4p": 11, "Bi 6s": 4, "Au 5d": 1, "As 4s": 1, "the rest": 6}, "states_at_the_fermi_level_per_eV_per_atom_of_its_element": {"Ba 5d": 0.046, "Au 5d": 0.006, "Bi 6s": 0.016, "Bi 6p": 0.22, "As 4s": 0.002, "As 4p": 0.043}}, "ground_state": {"method": "r²SCAN+rVV10", "program": "our DFT code", "energy_above_hull_meV_per_atom": 103, "magnetic_order": "none"}, "notes_on_the_results": {"notes": ["Within 1.5 eV of the Fermi level the density of states, per eV and atom and averaged over about 0.1 eV, is highest (1.10) at the lower end of that range. Within 1.5 eV of the Fermi level it is lowest (0.090) at the Fermi level."]}, "run_times": {"this_property": ["Our DFT code, r²SCAN+rVV10 single point with density of states, 2 runs (9 atoms, 175 k-points, 972-point k-mesh for the density of states): 31 to 37 s each on 16 vCPUs (AMD EPYC).", "Of these, the runs added for the analysis of the shells (methods run: r²SCAN+rVV10) used 9.9 vCPU-minutes.", "Of these, the runs added for the analysis of the Fermi level (methods run: r²SCAN+rVV10) used 8.3 vCPU-minutes.", "A calculation may also rest on runs that weren't added for it."]}}